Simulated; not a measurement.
{"formula": "YCuSb2", "space_group": "P4/nmm", "property": "Bader charges", "method": {"name": "r²SCAN, with Bader's analysis of the density", "program": "our DFT code", "known_error": "In our tests on over 100 crystals, our DFT code's and VASP's mean charges of an element differed by 0.01 e in the median, and by about 0.3 e at most, in perchlorates, where our DFT code's match a calculation with all the electrons."}, "notes": ["Sites are numbered by element in the order of the structure's list, and are given only where an element's atoms differ by 0.05 e or more.", "A Bader charge is not an oxidation state: in a salt it's usually smaller, and in an alloy it also counts how the atoms share the space.", "Our own script averages the atoms' charges, and gives any maximum of the density on a bond between two like atoms of a non-metal or metalloid to those atoms.", "Electrons between the atoms, as in an electride, count as an atom's unless the density has a maximum there.", "The values leave out spin–orbit coupling."], "structure": {"origin_choice": 2, "cell": {"a": 4.256, "c": 10.101}, "sites": [["Y", "2c", 0.25, 0.25, 0.2522], ["Cu", "2a", 0.75, 0.25, 0], ["Sb", "2b", 0.75, 0.25, 0.5], ["Sb", "2c", 0.25, 0.25, 0.8426]], "relaxed_in": "r²SCAN", "starting_structure": "a calculated one from the Materials Project"}, "values": {"mean_charges_e": {"Y": 1.68, "Cu": -0.1, "Sb": -0.79}, "charges_of_unlike_sites_e": {"Sb1": -0.61, "Sb2": -0.97}, "mean_basin_volumes_Å3": {"Y": 16.4, "Cu": 15.1, "Sb": 30.0}}, "ground_state": {"method": "r²SCAN", "program": "our DFT code", "energy_above_hull_meV_per_atom": 0, "magnetic_order": "none"}, "run_times": {"this_property": ["Our DFT code, r²SCAN single point with Bader charges (8 atoms, 486 k-points): 13 s on 4 vCPUs (AMD EPYC)."]}}